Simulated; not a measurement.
{"material": "Au₃Zn on 6H-SiC(000-1)", "family": "contacts to silicon carbide", "design": {"semiconductor": "6H-SiC", "face": "(000-1)", "contact": "Au3Zn"}, "name": "Au₃Zn on 6H-SiC(000-1)", "semiconductor": "6H-SiC", "semiconductor_face": "(000-1)", "contact": "Au3Zn", "contact_structure": "relaxed from COD 1510522", "contact_space_group": "Cmce", "spin": "none, so any magnetic order is left out", "terminating_element": null, "segregated_element": null, "method": "Periodic cells of alternating semiconductor and contact, each with two interfaces and its own orientation of the contact, which takes the strain. The learned potential PET-MAD chose each cell's endings and arrangement. Our DFT code then relaxed all but the semiconductor's middle in r²SCAN (PAW, 480 eV). A barrier joins r²SCAN's Fermi level to the bulk's HSE06 band edges through the electrostatic potential in that middle, with spin–orbit coupling in the valence edge. It is the named face's, and the interface energy is the mean of that face's and the opposite one's. The interface energy is against the bulk semiconductor and the strained contact, whose strain energy is the learned potential's, at the chemical potentials given, which are in the middle of any range that is left free, and against the pure element for any added atoms. That with no reservoir has each cell at the potentials that favour it least, of those that the two crystals allow. A relaxation has settled once its forces are under 0.12 eV/Å and the next step promises under 0.03 eV, or once they are under 0.35 eV/Å and two steps have gained under 0.03 eV.", "check_against_measurements": {"summary": "This method failed its comparison with measurements on such contacts. Against 8 published barriers of cleanly laid or reacted contacts on bare 6H-SiC, it was 0.39 eV off (root mean square), and 0.18 eV too high on average. Seven more, on oxygen-covered 3C-SiC, were 0.71 eV too low. Over all 15, the difference between two contacts was 0.51 eV off, which is worse than the 0.41 eV of predicting none, and had the right sign in only 12 of 23 pairs that differ by 0.2 eV or more. Most compounds, and interface energies, are unchecked. The calculated gaps are 0.11 to 0.14 eV under the measured ones in Hara's thesis (Kyoto University). So these values are this method's, and aren't known to be a real contact's.", "properties": {}}, "notes": ["on this polar face the barrier is rough, as the potential's slope in the semiconductor's middle is followed in a straight line to the face", "every interface is clean and at 0 K; the search lets the outer 3 to 4 Å of each crystal mix, which for a reactive metal can take up most or all of the contact, as that may be only 11 Å thick", "the search is short and can miss the lowest arrangement, and the barriers have no image lowering or band bending", "the k-mesh is shifted to leave out the zone's centre, so states at a band's very edge aren't sampled; a negative barrier means that the Fermi level lies in the band, and its size is rough", "VASP supplied the band edges' small steps from the k-mesh to the true extrema, and the spin–orbit shift", "the search could add or remove outer atoms, so the element that meets the contact needn't be the one that usually ends this face"], "electron_barrier_eV": 1.3, "hole_barrier_eV": 1.61, "hse06_band_gap_eV": 2.91, "interface_energy_J_per_m2": 1.61, "interface_energy_with_no_reservoir_J_per_m2": 1.97, "values_are": "means over the cells", "cells_without_a_result": 0, "barrier_standard_error_eV": 0.26, "barrier_standard_error_is": "from these cells' scatter", "chemical_potentials_against_the_elements_eV": {"Si": -0.36, "C": -0.36, "Au": -0.1, "Zn": -0.31}, "cells": [{"contact_face": "(111)", "contact_strains_percent": [6.7, 1.1], "area_angstrom2": 73.8, "formula": "C72Au48Si81Zn17", "electron_barrier_eV": 0.93, "hole_barrier_eV": 1.97, "interface_energy_J_per_m2": 1.64, "rough_electron_barrier_at_the_opposite_face_eV": 1.53, "k_mesh": [4, 4, 1], "largest_force_eV_per_angstrom": 0.052, "relaxation_settled": true, "thickest_mixed_layer_angstrom": 0.0, "contact_atoms": 65, "contact_atoms_over_3.6_angstrom_from_the_semiconductors": 45, "structure_from_the_learned_potential": {"lattice_angstrom": [[6.153, 5.329, 0.0], [-4.615, 7.993, 0.0], [2.379, 2.344, 37.726]], "species": ["Au", "Au", "Au", "Au", "Au", "Zn", "Zn", "Zn", "Zn", "Au", "Au", "Zn", "Au", "Au", "Au", "Au", "Au", "Si", "Si", "Si", "Si", "Si", "Si", "Si", "Si", "Si", "C", "C", "C", "C", "C", "C", "C", "C", "C", "Si", "Si", "Si", "Si", "Si", "Si", "Si", "Si", "Si", "C", "C", "C", "C", "C", "C", "C", "C", "C", "Si", "Si", "Si", "Si", "Si", "Si", "Si", "Si", "Si", "C", "C", "C", "C", "C", "C", "C", "C", "C", "Si", "Si", "Si", "Si", "Si", "Si", "Si", "Si", "Si", "C", "C", "C", "C", "C", "C", "C", "C", "C", "Si", "Si", "Si", "Si", "Si", "Si", "Si", "Si", "Si", "C", "C", "C", "C", "C", "C", "C", "C", "C", "Si", "Si", "Si", "Si", "Si", "Si", "Si", "Si", "Si", "C", "C", "C", "C", "C", "C", "C", "C", "C", "Si", "Si", "Si", "Si", "Si", "Si", "Si", "Si", "Si", "C", "C", "C", "C", "C", "C", "C", "C", "C", "Si", "Si", "Si", "Si", "Si", "Si", "Si", "Si", "Si", "C", "C", "C", "C", "C", "C", "C", "C", "C", "Si", "Si", "Si", "Si", "Si", "Si", "Si", "Si", "Si", "Au", "Au", "Au", "Au", "Au", "Au", "Zn", "Au", "Zn", "Zn", "Zn", "Au", "Au", "Au", "Au", "Au", "Au", "Au", "Au", "Au", "Au", "Zn", "Zn", "Au", "Au", "Zn", "Zn", "Au", "Au", "Au", "Au", "Au", "Au", "Au", "Au", "Au", "Au", "Zn", "Zn", "Au", "Au", "Zn", "Zn", "Au", "Au", "Au", "Au", "Au"], "cartesian_positions_angstrom": [[3.875, 5.268, -15.384], [-3.995, 7.86, -15.278], [0.892, 2.699, -15.063], [4.077, 8.132, -14.874], [0.957, 5.6, -14.864], [-2.347, 5.617, -14.685], [1.187, 8.319, -14.705], [0.809, 11.073, -14.291], [0.053, 1.692, -12.826], [-1.579, 9.872, -12.922], [-0.384, 7.205, -12.853], [1.792, 4.19, -12.818], [2.635, 6.854, -12.777], [2.343, 9.682, -12.763], [4.468, 4.78, -12.728], [-0.89, 4.332, -12.786], [-3.267, 7.269, -12.744], [-1.542, 9.792, -10.457], [1.575, 9.784, -10.421], [-0.004, 1.781, -10.386], [3.057, 7.089, -10.394], [-0.026, 7.114, -10.435], [1.53, 4.425, -10.39], [4.608, 4.457, -10.359], [-1.495, 4.43, -10.398], [-3.08, 7.121, -10.375], [0.012, 8.902, -9.824], [3.1, 8.875, -9.774], [1.506, 6.216, -9.771], [1.534, 11.551, -9.761], [-3.064, 8.899, -9.759], [-1.545, 6.212, -9.767], [3.08, 3.552, -9.752], [4.605, 6.23, -9.74], [0.011, 3.542, -9.722], [0.003, 8.89, -7.904], [1.528, 6.218, -7.877], [-3.071, 8.89, -7.872], [3.085, 8.882, -7.873], [3.073, 3.552, -7.865], [1.537, 11.547, -7.868], [4.611, 6.224, -7.857], [-1.536, 6.217, -7.875], [0.002, 3.552, -7.85], [1.537, 8.001, -7.266], [-1.529, 7.997, -7.263], [-4.612, 7.996, -7.254], [0.002, 10.656, -7.252], [3.069, 5.332, -7.251], [3.078, 10.66, -7.253], [-0.004, 5.333, -7.244], [4.613, 7.996, -7.235], [1.542, 2.664, -7.237], [3.079, 10.659, -5.348], [-1.533, 7.994, -5.355], [0.001, 10.655, -5.35], [4.614, 7.996, -5.343], [0.0, 5.333, -5.348], [1.538, 7.998, -5.354], [0.003, -0.001, -5.351], [1.539, 2.663, -5.346], [3.075, 5.331, -5.352], [1.539, 11.543, -4.721], [-3.073, 8.878, -4.719], [3.078, 3.553, -4.72], [3.074, 8.885, -4.72], [-1.538, 6.218, -4.721], [0.001, 8.881, -4.721], [4.616, 6.216, -4.719], [0.001, 3.555, -4.716], [1.538, 6.222, -4.722], [1.538, 11.546, -2.831], [-3.077, 8.882, -2.831], [3.077, 3.553, -2.831], [3.077, 8.882, -2.831], [-1.538, 6.217, -2.831], [0.0, 8.882, -2.831], [4.615, 6.217, -2.831], [0.0, 3.553, -2.831], [1.538, 6.217, -2.831], [4.615, 4.441, -2.204], [0.0, 1.776, -2.204], [1.538, 4.441, -2.204], [1.538, 9.77, -2.204], [-3.077, 7.105, -2.204], [-1.538, 9.77, -2.204], [3.077, 7.105, -2.204], [-1.538, 4.441, -2.204], [0.0, 7.105, -2.204], [4.615, 4.441, -0.317], [0.0, 1.776, -0.317], [1.538, 4.441, -0.317], [1.538, 9.77, -0.317], [-3.077, 7.105, -0.317], [-1.538, 9.77, -0.317], [3.077, 7.105, -0.317], [-1.538, 4.441, -0.317], [0.0, 7.105, -0.317], [3.077, 10.658, 0.307], [-1.538, 7.993, 0.307], [0.0, 10.658, 0.307], [4.615, 7.993, 0.307], [0.0, 5.329, 0.307], [1.538, 7.993, 0.307], [0.0, 0.0, 0.307], [1.538, 2.664, 0.307], [3.077, 5.329, 0.307], [3.077, 10.658, 2.2], [-1.538, 7.993, 2.2], [0.0, 10.658, 2.2], [4.615, 7.993, 2.2], [0.0, 5.329, 2.2], [1.538, 7.993, 2.2], [0.0, 0.0, 2.2], [1.538, 2.664, 2.2], [3.077, 5.329, 2.2], [4.615, 4.441, 2.831], [0.0, 1.776, 2.831], [1.538, 4.441, 2.831], [1.538, 9.77, 2.831], [-3.077, 7.105, 2.831], [-1.538, 9.77, 2.831], [3.077, 7.105, 2.831], [-1.538, 4.441, 2.831], [0.0, 7.105, 2.831], [4.628, 4.446, 4.718], [-0.0, 1.774, 4.714], [1.532, 4.438, 4.707], [1.535, 9.781, 4.718], [-3.069, 7.093, 4.728], [-1.536, 9.77, 4.701], [3.078, 7.094, 4.718], [-1.536, 4.445, 4.711], [0.001, 7.097, 4.728], [1.54, 11.549, 5.402], [-3.069, 8.878, 5.315], [3.078, 3.557, 5.307], [3.075, 8.884, 5.323], [-1.532, 6.205, 5.399], [-0.006, 8.886, 5.334], [4.622, 6.216, 5.372], [-0.009, 3.551, 5.331], [1.544, 6.203, 5.354], [3.072, 3.561, 7.175], [-3.066, 8.881, 7.182], [3.066, 8.887, 7.193], [-0.007, 8.892, 7.217], [-0.011, 3.542, 7.213], [1.564, 6.205, 7.239], [4.625, 6.208, 7.274], [1.528, 11.555, 7.321], [-1.516, 6.202, 7.315], [1.538, 2.666, 7.758], [1.522, 8.003, 7.814], [-1.535, 8.001, 7.857], [3.1, 5.306, 7.89], [-0.045, 10.655, 7.878], [4.594, 7.996, 7.87], [3.073, 10.643, 7.915], [0.05, 5.296, 7.895], [0.036, 0.026, 7.917], [1.795, 8.084, 9.671], [1.476, 2.594, 9.668], [-1.578, 8.387, 9.699], [4.133, 8.034, 9.698], [0.562, 5.019, 9.709], [-0.608, 10.661, 9.706], [0.367, 0.458, 9.749], [2.985, 10.294, 9.77], [2.98, 4.912, 9.804], [-2.901, 6.954, 11.18], [0.144, 7.029, 11.057], [4.641, 6.234, 11.183], [-1.211, 4.417, 11.263], [1.031, 10.013, 11.363], [0.849, 2.708, 12.263], [-1.242, 10.28, 12.739], [2.639, 4.967, 12.563], [1.097, 12.312, 12.718], [2.996, 8.037, 12.964], [0.112, 5.446, 13.307], [0.328, 8.232, 13.565], [-2.805, 5.322, 13.443], [4.93, 6.49, 13.956], [0.302, 10.931, 14.75], [-2.89, 8.361, 13.709], [-0.889, 3.693, 15.094], [2.073, 6.31, 15.034], [1.964, 3.432, 14.894], [-1.048, 6.581, 15.411], [2.32, 9.09, 15.484], [-1.328, 9.188, 15.833], [-3.732, 6.731, 15.804], [4.209, 5.028, 16.41], [0.435, 1.345, 16.255], [3.818, 7.535, 16.97], [0.706, 4.934, 16.895], [-2.304, 5.03, 17.434], [0.683, 7.776, 17.292], [2.484, 3.002, 17.649], [-2.313, 7.854, 17.922], [0.78, 10.645, 17.662], [2.712, 5.682, 18.76], [-0.34, 2.995, 18.54], [5.711, 5.408, 18.852], [2.581, 8.635, 19.189], [-0.295, 5.938, 19.138], [-3.665, 5.919, 19.709], [-0.205, 8.755, 19.666], [1.677, 1.612, 20.018], [4.033, 3.384, 20.083], [1.399, 4.185, 20.635], [4.312, 6.789, 20.632], [1.437, 6.974, 21.054], [-1.542, 4.199, 20.88], [1.311, 12.792, 21.798], [1.248, 9.977, 21.928], [-1.9, 7.212, 21.201]]}, "structure_relaxed_in_r2scan": {"lattice_angstrom": [[6.153, 5.329, 0.0], [-4.615, 7.993, 0.0], [2.348, 2.669, 37.602]], "species": ["Au", "Au", "Au", "Au", "Au", "Zn", "Zn", "Zn", "Zn", "Au", "Au", "Zn", "Au", "Au", "Au", "Au", "Au", "Si", "Si", "Si", "Si", "Si", "Si", "Si", "Si", "Si", "C", "C", "C", "C", "C", "C", "C", "C", "C", "Si", "Si", "Si", "Si", "Si", "Si", "Si", "Si", "Si", "C", "C", "C", "C", "C", "C", "C", "C", "C", "Si", "Si", "Si", "Si", "Si", "Si", "Si", "Si", "Si", "C", "C", "C", "C", "C", "C", "C", "C", "C", "Si", "Si", "Si", "Si", "Si", "Si", "Si", "Si", "Si", "C", "C", "C", "C", "C", "C", "C", "C", "C", "Si", "Si", "Si", "Si", "Si", "Si", "Si", "Si", "Si", "C", "C", "C", "C", "C", "C", "C", "C", "C", "Si", "Si", "Si", "Si", "Si", "Si", "Si", "Si", "Si", "C", "C", "C", "C", "C", "C", "C", "C", "C", "Si", "Si", "Si", "Si", "Si", "Si", "Si", "Si", "Si", "C", "C", "C", "C", "C", "C", "C", "C", "C", "Si", "Si", "Si", "Si", "Si", "Si", "Si", "Si", "Si", "C", "C", "C", "C", "C", "C", "C", "C", "C", "Si", "Si", "Si", "Si", "Si", "Si", "Si", "Si", "Si", "Au", "Au", "Au", "Au", "Au", "Au", "Zn", "Au", "Zn", "Zn", "Zn", "Au", "Au", "Au", "Au", "Au", "Au", "Au", "Au", "Au", "Au", "Zn", "Zn", "Au", "Au", "Zn", "Zn", "Au", "Au", "Au", "Au", "Au", "Au", "Au", "Au", "Au", "Au", "Zn", "Zn", "Au", "Au", "Zn", "Zn", "Au", "Au", "Au", "Au", "Au"], "cartesian_positions_angstrom": [[3.629, 4.981, -15.352], [-4.31, 8.307, -15.126], [1.002, 2.952, -14.743], [4.3, 7.782, -14.945], [0.911, 5.734, -14.766], [-2.581, 5.078, -14.644], [0.964, 8.353, -14.822], [0.952, 11.221, -14.83], [-0.22, 1.558, -12.779], [-1.563, 9.89, -12.848], [-0.343, 7.207, -12.771], [1.935, 4.337, -12.713], [2.763, 6.958, -12.783], [1.782, 9.794, -12.809], [4.633, 4.524, -12.748], [-0.962, 4.243, -12.768], [-3.128, 7.238, -12.8], [-1.538, 9.795, -10.434], [1.556, 9.778, -10.398], [-0.007, 1.775, -10.395], [3.069, 7.102, -10.406], [-0.015, 7.123, -10.395], [1.542, 4.437, -10.354], [4.612, 4.45, -10.362], [-1.504, 4.438, -10.41], [-3.069, 7.112, -10.403], [0.005, 8.9, -9.783], [3.099, 8.884, -9.784], [1.519, 6.228, -9.765], [1.544, 11.554, -9.762], [-3.065, 8.889, -9.774], [-1.542, 6.211, -9.766], [3.087, 3.556, -9.732], [4.603, 6.225, -9.742], [0.01, 3.544, -9.733], [0.003, 8.89, -7.883], [1.533, 6.221, -7.871], [-3.069, 8.886, -7.88], [3.089, 8.884, -7.881], [3.081, 3.554, -7.857], [1.541, 11.551, -7.87], [4.612, 6.223, -7.863], [-1.539, 6.214, -7.874], [0.006, 3.55, -7.856], [1.543, 8.001, -7.255], [-1.532, 7.994, -7.252], [-4.61, 7.999, -7.246], [0.006, 10.66, -7.239], [3.073, 5.334, -7.239], [3.078, 10.658, -7.246], [-0.0, 5.33, -7.24], [4.618, 7.997, -7.235], [1.544, 2.663, -7.234], [3.078, 10.659, -5.353], [-1.535, 7.994, -5.356], [0.004, 10.659, -5.35], [4.615, 7.995, -5.347], [0.001, 5.331, -5.349], [1.54, 7.997, -5.356], [0.004, 0.002, -5.353], [1.542, 2.663, -5.347], [3.076, 5.331, -5.349], [1.541, 11.548, -4.717], [-3.073, 8.881, -4.716], [3.08, 3.554, -4.715], [3.077, 8.884, -4.716], [-1.538, 6.219, -4.717], [0.002, 8.883, -4.718], [4.617, 6.217, -4.716], [0.002, 3.554, -4.715], [1.539, 6.221, -4.717], [1.538, 11.546, -2.831], [-3.077, 8.882, -2.831], [3.077, 3.553, -2.831], [3.077, 8.882, -2.831], [-1.538, 6.217, -2.831], [0.0, 8.882, -2.831], [4.615, 6.217, -2.831], [0.0, 3.553, -2.831], [1.538, 6.217, -2.831], [4.615, 4.441, -2.204], [0.0, 1.776, -2.204], [1.538, 4.441, -2.204], [1.538, 9.77, -2.204], [-3.077, 7.105, -2.204], [-1.538, 9.77, -2.204], [3.077, 7.105, -2.204], [-1.538, 4.441, -2.204], [0.0, 7.105, -2.204], [4.615, 4.441, -0.317], [0.0, 1.776, -0.317], [1.538, 4.441, -0.317], [1.538, 9.77, -0.317], [-3.077, 7.105, -0.317], [-1.538, 9.77, -0.317], [3.077, 7.105, -0.317], [-1.538, 4.441, -0.317], [0.0, 7.105, -0.317], [3.077, 10.658, 0.307], [-1.538, 7.993, 0.307], [0.0, 10.658, 0.307], [4.615, 7.993, 0.307], [0.0, 5.329, 0.307], [1.538, 7.993, 0.307], [0.0, 0.0, 0.307], [1.538, 2.664, 0.307], [3.077, 5.329, 0.307], [3.077, 10.658, 2.2], [-1.538, 7.993, 2.2], [0.0, 10.658, 2.2], [4.615, 7.993, 2.2], [0.0, 5.329, 2.2], [1.538, 7.993, 2.2], [0.0, 0.0, 2.2], [1.538, 2.664, 2.2], [3.077, 5.329, 2.2], [4.615, 4.441, 2.831], [0.0, 1.776, 2.831], [1.538, 4.441, 2.831], [1.538, 9.77, 2.831], [-3.077, 7.105, 2.831], [-1.538, 9.77, 2.831], [3.077, 7.105, 2.831], [-1.538, 4.441, 2.831], [0.0, 7.105, 2.831], [4.621, 4.446, 4.721], [-0.008, 1.778, 4.713], [1.529, 4.443, 4.709], [1.531, 9.78, 4.72], [-3.076, 7.094, 4.731], [-1.54, 9.77, 4.7], [3.079, 7.103, 4.717], [-1.54, 4.448, 4.718], [-0.006, 7.104, 4.728], [1.534, 11.55, 5.393], [-3.078, 8.878, 5.31], [3.074, 3.557, 5.307], [3.073, 8.888, 5.326], [-1.536, 6.211, 5.4], [-0.006, 8.887, 5.34], [4.616, 6.218, 5.368], [-0.013, 3.554, 5.343], [1.54, 6.218, 5.347], [3.059, 3.565, 7.168], [-3.078, 8.89, 7.171], [3.059, 8.887, 7.191], [-0.014, 8.895, 7.222], [-0.014, 3.549, 7.231], [1.552, 6.216, 7.233], [4.616, 6.214, 7.271], [1.52, 11.563, 7.315], [-1.527, 6.211, 7.327], [1.531, 2.667, 7.767], [1.52, 8.011, 7.822], [-1.55, 8.016, 7.852], [3.086, 5.312, 7.871], [-0.053, 10.665, 7.868], [4.584, 8.002, 7.873], [3.06, 10.64, 7.918], [0.041, 5.308, 7.908], [0.029, 0.036, 7.9], [1.798, 8.038, 9.685], [1.549, 2.574, 9.686], [-1.638, 8.375, 9.693], [4.143, 8.047, 9.715], [0.56, 5.09, 9.737], [-0.576, 10.726, 9.702], [0.358, 0.452, 9.732], [2.998, 10.294, 9.786], [2.964, 4.934, 9.776], [-2.974, 6.979, 11.186], [0.039, 7.084, 11.025], [4.62, 6.217, 11.162], [-1.186, 4.416, 11.298], [1.022, 9.96, 11.301], [1.01, 2.707, 12.23], [-1.167, 9.955, 12.784], [2.944, 4.739, 12.683], [1.012, 12.168, 12.788], [3.313, 8.112, 12.944], [0.424, 5.456, 13.173], [0.71, 8.141, 13.517], [-2.901, 5.377, 13.419], [4.965, 6.396, 13.966], [0.285, 10.667, 14.857], [-3.01, 8.31, 13.737], [-0.843, 3.705, 14.732], [2.184, 6.254, 15.103], [2.018, 3.357, 14.905], [-0.973, 6.573, 15.197], [2.48, 9.043, 15.529], [-1.546, 9.058, 15.886], [-3.666, 6.681, 15.85], [4.351, 4.888, 16.386], [0.419, 1.347, 16.295], [4.029, 7.451, 16.843], [0.656, 4.852, 16.721], [-2.029, 5.003, 17.32], [0.491, 7.975, 17.161], [2.499, 3.04, 17.642], [-2.324, 7.75, 18.06], [1.034, 10.741, 17.726], [2.811, 5.723, 18.611], [-0.301, 2.982, 18.565], [5.77, 5.447, 18.94], [2.639, 8.62, 18.952], [-0.037, 5.957, 19.004], [-3.86, 5.758, 19.984], [-0.115, 8.847, 19.601], [1.77, 1.644, 20.058], [4.036, 3.393, 20.024], [1.438, 4.248, 20.377], [4.194, 6.931, 20.497], [1.478, 7.172, 21.021], [-1.553, 4.362, 20.758], [1.158, 12.79, 21.824], [0.854, 9.989, 22.136], [-1.796, 7.17, 20.886]]}}, {"contact_face": "(110)", "contact_strains_percent": [5.2, -5.7], "area_angstrom2": 49.2, "formula": "C48Au26Si53Zn10", "electron_barrier_eV": 1.81, "hole_barrier_eV": 1.1, "interface_energy_J_per_m2": 1.58, "rough_electron_barrier_at_the_opposite_face_eV": 1.4, "k_mesh": [6, 4, 1], "largest_force_eV_per_angstrom": 0.095, "relaxation_settled": true, "thickest_mixed_layer_angstrom": 0.0, "contact_atoms": 36, "contact_atoms_over_3.6_angstrom_from_the_semiconductors": 24, "structure_from_the_learned_potential": {"lattice_angstrom": [[4.615, 2.664, 0.0], [-4.615, 7.993, 0.0], [-0.75, -4.612, 35.086]], "species": ["Zn", "Au", "Au", "Zn", "Zn", "Au", "Au", "Au", "Zn", "Au", "Au", "Si", "Si", "Si", "Si", "Si", "Si", "C", "C", "C", "C", "C", "C", "Si", "Si", "Si", "Si", "Si", "Si", "C", "C", "C", "C", "C", "C", "Si", "Si", "Si", "Si", "Si", "Si", "C", "C", "C", "C", "C", "C", "Si", "Si", "Si", "Si", "Si", "Si", "C", "C", "C", "C", "C", "C", "Si", "Si", "Si", "Si", "Si", "Si", "C", "C", "C", "C", "C", "C", "Si", "Si", "Si", "Si", "Si", "Si", "C", "C", "C", "C", "C", "C", "Si", "Si", "Si", "Si", "Si", "Si", "C", "C", "C", "C", "C", "C", "Si", "Si", "Si", "Si", "Si", "Si", "C", "C", "C", "C", "C", "C", "Si", "Si", "Si", "Si", "Si", "Au", "Au", "Au", "Zn", "Au", "Zn", "Au", "Au", "Au", "Au", "Zn", "Au", "Au", "Zn", "Au", "Au", "Au", "Au", "Zn", "Au", "Au", "Zn", "Au", "Au", "Au"], "cartesian_positions_angstrom": [[-0.845, 6.671, -15.357], [1.587, 7.803, -15.172], [-0.224, 3.924, -15.122], [2.2, 5.229, -14.787], [1.437, 2.026, -14.098], [-2.856, 7.207, -12.886], [-1.043, 9.736, -12.812], [0.121, 7.067, -12.825], [-1.715, 4.65, -12.82], [-0.699, 1.943, -12.752], [1.069, 4.281, -12.698], [-3.051, 7.109, -10.457], [-1.51, 9.78, -10.424], [0.01, 7.092, -10.4], [-0.033, 1.799, -10.395], [-1.546, 4.447, -10.392], [1.524, 4.439, -10.344], [1.537, 0.904, -9.829], [0.023, 8.885, -9.785], [-1.536, 6.228, -9.761], [3.072, 3.546, -9.749], [1.538, 6.216, -9.738], [-0.017, 3.558, -9.723], [1.538, 0.896, -7.901], [0.008, 8.884, -7.885], [-1.537, 6.225, -7.873], [3.076, 3.55, -7.861], [1.54, 6.22, -7.854], [-0.007, 3.552, -7.846], [-1.539, 8.007, -7.266], [-4.607, 7.995, -7.263], [-3.074, 5.336, -7.249], [1.539, 2.66, -7.248], [-0.003, 5.334, -7.243], [3.073, 5.323, -7.234], [-3.076, 5.334, -5.352], [-1.539, 7.997, -5.36], [-1.541, 2.663, -5.344], [-0.001, 5.332, -5.35], [0.007, 0.002, -5.358], [1.539, 2.663, -5.35], [-0.002, 8.884, -4.726], [1.54, 0.89, -4.722], [1.537, 6.221, -4.718], [-1.538, 6.221, -4.722], [3.08, 3.549, -4.722], [-0.001, 3.553, -4.72], [0.0, 8.882, -2.831], [1.538, 0.888, -2.831], [1.538, 6.217, -2.831], [-1.538, 6.217, -2.831], [3.077, 3.553, -2.831], [0.0, 3.553, -2.831], [-1.538, 9.77, -2.204], [0.0, 1.776, -2.204], [0.0, 7.105, -2.204], [-3.077, 7.105, -2.204], [1.538, 4.441, -2.204], [-1.538, 4.441, -2.204], [-1.538, 9.77, -0.317], [0.0, 1.776, -0.317], [0.0, 7.105, -0.317], [-3.077, 7.105, -0.317], [1.538, 4.441, -0.317], [-1.538, 4.441, -0.317], [-3.077, 5.329, 0.307], [-1.538, 7.993, 0.307], [-1.538, 2.664, 0.307], [0.0, 5.329, 0.307], [0.0, 0.0, 0.307], [1.538, 2.664, 0.307], [-3.077, 5.329, 2.2], [-1.538, 7.993, 2.2], [-1.538, 2.664, 2.2], [0.0, 5.329, 2.2], [0.0, 0.0, 2.2], [1.538, 2.664, 2.2], [-1.538, 9.77, 2.831], [0.0, 1.776, 2.831], [0.0, 7.105, 2.831], [-3.077, 7.105, 2.831], [1.538, 4.441, 2.831], [-1.538, 4.441, 2.831], [-1.535, 9.773, 4.716], [-0.007, 1.781, 4.713], [0.007, 7.093, 4.734], [-3.072, 7.1, 4.709], [1.526, 4.452, 4.736], [-1.544, 4.438, 4.728], [0.004, 8.884, 5.347], [1.535, 0.886, 5.309], [1.548, 6.222, 5.391], [-1.548, 6.219, 5.33], [3.074, 3.555, 5.36], [-0.009, 3.54, 5.335], [1.538, 0.88, 7.169], [0.001, 8.871, 7.238], [3.071, 3.555, 7.258], [-1.497, 6.178, 7.238], [-0.01, 3.599, 7.244], [1.49, 6.184, 7.353], [-1.55, 7.995, 7.811], [-0.019, 5.313, 7.816], [1.535, 2.638, 7.819], [0.004, -0.007, 7.844], [-3.081, 5.342, 7.897], [-1.53, 2.655, 7.912], [-1.825, 7.845, 9.654], [1.244, 2.414, 9.656], [0.266, 0.123, 9.709], [-2.853, 5.72, 9.718], [-1.105, 2.686, 9.736], [-0.202, 8.777, 11.139], [2.815, 3.421, 11.124], [-1.964, 4.236, 11.33], [0.74, 4.699, 12.055], [-0.488, 2.502, 12.887], [-4.578, 7.919, 13.173], [-2.224, 9.148, 13.043], [-2.65, 6.206, 13.294], [-0.02, 6.924, 13.149], [0.103, 4.526, 14.677], [-2.414, 3.653, 14.426], [2.71, 3.522, 14.739], [0.692, 1.714, 15.346], [-1.894, 7.923, 15.397], [-4.471, 6.929, 15.737], [0.347, 6.782, 16.408], [-1.978, 5.465, 16.43], [-1.795, 2.617, 17.024], [0.337, 4.16, 17.37], [2.439, 2.427, 17.398], [0.262, 0.883, 18.004], [-3.826, 6.054, 18.3], [-1.693, 7.662, 18.343], [0.702, 6.052, 19.372], [-1.646, 4.811, 19.465]]}, "structure_relaxed_in_r2scan": {"lattice_angstrom": [[4.615, 2.664, 0.0], [-4.615, 7.993, 0.0], [-0.68, -4.593, 35.058]], "species": ["Zn", "Au", "Au", "Zn", "Zn", "Au", "Au", "Au", "Zn", "Au", "Au", "Si", "Si", "Si", "Si", "Si", "Si", "C", "C", "C", "C", "C", "C", "Si", "Si", "Si", "Si", "Si", "Si", "C", "C", "C", "C", "C", "C", "Si", "Si", "Si", "Si", "Si", "Si", "C", "C", "C", "C", "C", "C", "Si", "Si", "Si", "Si", "Si", "Si", "C", "C", "C", "C", "C", "C", "Si", "Si", "Si", "Si", "Si", "Si", "C", "C", "C", "C", "C", "C", "Si", "Si", "Si", "Si", "Si", "Si", "C", "C", "C", "C", "C", "C", "Si", "Si", "Si", "Si", "Si", "Si", "C", "C", "C", "C", "C", "C", "Si", "Si", "Si", "Si", "Si", "Si", "C", "C", "C", "C", "C", "C", "Si", "Si", "Si", "Si", "Si", "Au", "Au", "Au", "Zn", "Au", "Zn", "Au", "Au", "Au", "Au", "Zn", "Au", "Au", "Zn", "Au", "Au", "Au", "Au", "Zn", "Au", "Au", "Zn", "Au", "Au", "Au"], "cartesian_positions_angstrom": [[-0.807, 6.683, -15.405], [1.59, 7.868, -15.133], [-0.286, 3.892, -15.109], [2.08, 5.301, -14.729], [1.416, 1.966, -14.066], [-2.838, 7.229, -12.853], [-1.049, 9.705, -12.77], [0.142, 7.041, -12.811], [-1.717, 4.686, -12.795], [-0.743, 1.936, -12.718], [1.047, 4.202, -12.678], [-3.051, 7.115, -10.443], [-1.506, 9.777, -10.41], [0.016, 7.09, -10.405], [-0.024, 1.796, -10.401], [-1.538, 4.452, -10.389], [1.542, 4.436, -10.343], [1.541, 0.907, -9.828], [0.03, 8.878, -9.787], [-1.531, 6.232, -9.763], [3.079, 3.541, -9.746], [1.55, 6.212, -9.749], [-0.009, 3.556, -9.728], [1.541, 0.896, -7.9], [0.014, 8.882, -7.886], [-1.534, 6.224, -7.876], [3.079, 3.547, -7.858], [1.544, 6.216, -7.862], [-0.003, 3.555, -7.849], [-1.535, 8.004, -7.265], [-4.603, 7.994, -7.259], [-3.07, 5.331, -7.249], [1.539, 2.662, -7.245], [0.001, 5.335, -7.24], [3.078, 5.324, -7.236], [-3.074, 5.331, -5.353], [-1.537, 7.998, -5.36], [-1.537, 2.664, -5.345], [0.001, 5.333, -5.348], [0.006, 0.0, -5.357], [1.54, 2.662, -5.35], [0.002, 8.883, -4.725], [1.541, 0.887, -4.722], [1.54, 6.219, -4.718], [-1.538, 6.222, -4.723], [3.08, 3.55, -4.722], [0.002, 3.554, -4.72], [0.0, 8.882, -2.831], [1.538, 0.888, -2.831], [1.538, 6.217, -2.831], [-1.538, 6.217, -2.831], [3.077, 3.553, -2.831], [0.0, 3.553, -2.831], [-1.538, 9.77, -2.204], [0.0, 1.776, -2.204], [0.0, 7.105, -2.204], [-3.077, 7.105, -2.204], [1.538, 4.441, -2.204], [-1.538, 4.441, -2.204], [-1.538, 9.77, -0.317], [0.0, 1.776, -0.317], [0.0, 7.105, -0.317], [-3.077, 7.105, -0.317], [1.538, 4.441, -0.317], [-1.538, 4.441, -0.317], [-3.077, 5.329, 0.307], [-1.538, 7.993, 0.307], [-1.538, 2.664, 0.307], [0.0, 5.329, 0.307], [0.0, 0.0, 0.307], [1.538, 2.664, 0.307], [-3.077, 5.329, 2.2], [-1.538, 7.993, 2.2], [-1.538, 2.664, 2.2], [0.0, 5.329, 2.2], [0.0, 0.0, 2.2], [1.538, 2.664, 2.2], [-1.538, 9.77, 2.831], [0.0, 1.776, 2.831], [0.0, 7.105, 2.831], [-3.077, 7.105, 2.831], [1.538, 4.441, 2.831], [-1.538, 4.441, 2.831], [-1.534, 9.773, 4.72], [-0.006, 1.781, 4.713], [0.008, 7.099, 4.729], [-3.074, 7.098, 4.71], [1.537, 4.449, 4.734], [-1.539, 4.437, 4.722], [0.004, 8.883, 5.357], [1.534, 0.886, 5.318], [1.551, 6.224, 5.38], [-1.544, 6.218, 5.329], [3.08, 3.554, 5.367], [-0.001, 3.544, 5.34], [1.541, 0.885, 7.177], [0.006, 8.882, 7.247], [3.078, 3.552, 7.263], [-1.492, 6.184, 7.218], [-0.006, 3.606, 7.236], [1.496, 6.192, 7.32], [-1.544, 7.998, 7.813], [-0.013, 5.323, 7.83], [1.539, 2.649, 7.83], [0.016, 0.004, 7.873], [-3.07, 5.343, 7.883], [-1.532, 2.66, 7.904], [-1.762, 7.749, 9.638], [1.199, 2.518, 9.656], [0.297, 0.154, 9.737], [-2.867, 5.662, 9.708], [-1.143, 2.678, 9.734], [-0.208, 8.794, 11.106], [2.79, 3.422, 11.162], [-2.1, 4.141, 11.367], [0.688, 4.71, 12.038], [-0.449, 2.521, 12.878], [-4.588, 7.92, 13.141], [-2.219, 9.112, 13.042], [-2.661, 6.21, 13.286], [-0.039, 6.94, 13.16], [0.05, 4.558, 14.682], [-2.419, 3.634, 14.4], [2.664, 3.528, 14.628], [0.682, 1.698, 15.318], [-1.919, 7.901, 15.398], [-4.51, 6.914, 15.685], [0.338, 6.802, 16.398], [-1.987, 5.473, 16.47], [-1.763, 2.593, 16.915], [0.338, 4.157, 17.365], [2.441, 2.425, 17.326], [0.289, 0.838, 17.976], [-3.83, 6.061, 18.321], [-1.683, 7.654, 18.389], [0.763, 6.058, 19.298], [-1.614, 4.847, 19.443]]}}, {"contact_face": "(310)", "contact_strains_percent": [3.5, -5.7], "area_angstrom2": 65.6, "formula": "C64Au37Si71Zn11", "electron_barrier_eV": 1.15, "hole_barrier_eV": 1.76, "interface_energy_J_per_m2": 1.61, "rough_electron_barrier_at_the_opposite_face_eV": 1.35, "k_mesh": [6, 2, 1], "largest_force_eV_per_angstrom": 0.11, "relaxation_settled": true, "thickest_mixed_layer_angstrom": 0.0, "contact_atoms": 48, "contact_atoms_over_3.6_angstrom_from_the_semiconductors": 30, "structure_from_the_learned_potential": {"lattice_angstrom": [[4.615, 2.664, 0.0], [-6.153, 10.658, 0.0], [-3.614, 3.716, 34.804]], "species": ["Au", "Zn", "Au", "Au", "Zn", "Zn", "Au", "Au", "Au", "Au", "Au", "Au", "Au", "Si", "Si", "Si", "Si", "Si", "Si", "Si", "Si", "C", "C", "C", "C", "C", "C", "C", "C", "Si", "Si", "Si", "Si", "Si", "Si", "Si", "Si", "C", "C", "C", "C", "C", "C", "C", "C", "Si", "Si", "Si", "Si", "Si", "Si", "Si", "Si", "C", "C", "C", "C", "C", "C", "C", "C", "Si", "Si", "Si", "Si", "Si", "Si", "Si", "Si", "C", "C", "C", "C", "C", "C", "C", "C", "Si", "Si", "Si", "Si", "Si", "Si", "Si", "Si", "C", "C", "C", "C", "C", "C", "C", "C", "Si", "Si", "Si", "Si", "Si", "Si", "Si", "Si", "C", "C", "C", "C", "C", "C", "C", "C", "Si", "Si", "Si", "Si", "Si", "Si", "Si", "Si", "C", "C", "C", "C", "C", "C", "C", "C", "Si", "Si", "Si", "Si", "Si", "Si", "Si", "Si", "C", "C", "C", "C", "C", "C", "C", "C", "Si", "Si", "Si", "Si", "Si", "Si", "Si", "Au", "Au", "Au", "Au", "Au", "Au", "Au", "Zn", "Au", "Au", "Zn", "Au", "Au", "Zn", "Au", "Au", "Zn", "Au", "Au", "Au", "Au", "Zn", "Au", "Au", "Zn", "Au", "Au", "Au", "Au", "Zn", "Au", "Au", "Zn", "Au", "Au"], "cartesian_positions_angstrom": [[1.187, 7.093, -15.218], [-2.347, 8.593, -14.991], [-0.163, 10.132, -15.128], [-4.349, 10.318, -14.346], [2.11, 2.251, -13.721], [-3.077, 6.218, -13.281], [-0.266, 1.826, -12.924], [1.414, 4.607, -12.851], [-1.462, 4.34, -12.881], [-0.264, 7.011, -12.8], [-1.863, 12.426, -12.597], [-1.445, 9.65, -12.702], [-3.824, 8.458, -12.449], [1.538, 4.451, -10.445], [-0.003, 1.783, -10.474], [-3.008, 12.426, -10.428], [-1.548, 4.452, -10.445], [-0.023, 7.118, -10.413], [-3.125, 7.162, -10.37], [-4.601, 9.705, -10.375], [-1.556, 9.755, -10.29], [-4.595, 11.538, -9.876], [3.083, 3.552, -9.812], [-0.002, 3.554, -9.812], [1.531, 6.227, -9.798], [-1.573, 6.232, -9.798], [-0.003, 8.88, -9.732], [-1.525, 11.531, -9.69], [-3.072, 8.893, -9.638], [3.081, 3.556, -7.903], [1.545, 0.891, -7.913], [-0.002, 3.554, -7.906], [1.538, 6.221, -7.895], [-1.548, 6.221, -7.883], [0.004, 8.878, -7.839], [-1.535, 11.546, -7.82], [-3.079, 8.883, -7.787], [1.54, 2.665, -7.29], [3.077, 5.33, -7.278], [-0.002, 5.329, -7.279], [0.007, 0.015, -7.267], [-3.072, 5.325, -7.249], [-3.087, 10.673, -7.229], [-1.532, 7.986, -7.226], [-0.003, 10.651, -7.208], [-4.616, 7.99, -5.326], [-3.082, 10.667, -5.336], [-3.072, 5.325, -5.35], [-1.533, 7.988, -5.335], [-1.537, 2.665, -5.367], [0.001, 5.328, -5.366], [0.003, 0.01, -5.357], [1.539, 2.666, -5.371], [-1.54, 11.554, -4.719], [1.535, 0.896, -4.722], [0.004, 8.877, -4.713], [-3.074, 8.884, -4.716], [1.539, 6.213, -4.729], [-1.535, 6.211, -4.721], [3.075, 3.554, -4.733], [0.002, 3.552, -4.735], [-1.538, 11.546, -2.831], [1.538, 0.888, -2.831], [0.0, 8.882, -2.831], [-3.077, 8.882, -2.831], [1.538, 6.217, -2.831], [-1.538, 6.217, -2.831], [3.077, 3.553, -2.831], [0.0, 3.553, -2.831], [-3.077, 12.434, -2.204], [0.0, 1.776, -2.204], [-1.538, 9.77, -2.204], [-4.615, 9.77, -2.204], [0.0, 7.105, -2.204], [-3.077, 7.105, -2.204], [1.538, 4.441, -2.204], [-1.538, 4.441, -2.204], [-3.077, 12.434, -0.317], [0.0, 1.776, -0.317], [-1.538, 9.77, -0.317], [-4.615, 9.77, -0.317], [0.0, 7.105, -0.317], [-3.077, 7.105, -0.317], [1.538, 4.441, -0.317], [-1.538, 4.441, -0.317], [-4.615, 7.993, 0.307], [-3.077, 10.658, 0.307], [-3.077, 5.329, 0.307], [-1.538, 7.993, 0.307], [-1.538, 2.664, 0.307], [0.0, 5.329, 0.307], [0.0, 0.0, 0.307], [1.538, 2.664, 0.307], [-4.615, 7.993, 2.2], [-3.077, 10.658, 2.2], [-3.077, 5.329, 2.2], [-1.538, 7.993, 2.2], [-1.538, 2.664, 2.2], [0.0, 5.329, 2.2], [0.0, 0.0, 2.2], [1.538, 2.664, 2.2], [-3.077, 12.434, 2.831], [0.0, 1.776, 2.831], [-1.538, 9.77, 2.831], [-4.615, 9.77, 2.831], [0.0, 7.105, 2.831], [-3.077, 7.105, 2.831], [1.538, 4.441, 2.831], [-1.538, 4.441, 2.831], [-3.075, 12.428, 4.698], [-0.001, 1.782, 4.702], [-1.532, 9.759, 4.718], [-4.608, 9.769, 4.698], [-0.006, 7.108, 4.74], [-3.082, 7.095, 4.735], [1.533, 4.438, 4.711], [-1.535, 4.451, 4.732], [-1.526, 11.54, 5.304], [1.531, 0.891, 5.308], [-0.002, 8.876, 5.414], [-3.075, 8.869, 5.335], [1.541, 6.217, 5.342], [-1.544, 6.227, 5.414], [3.078, 3.551, 5.309], [-0.003, 3.553, 5.368], [3.086, 3.533, 7.173], [-1.541, 11.533, 7.172], [1.551, 6.201, 7.215], [-3.089, 8.898, 7.214], [-4.617, 11.534, 7.183], [0.002, 3.536, 7.269], [-1.542, 6.24, 7.34], [-0.006, 8.894, 7.344], [-3.084, 10.672, 7.709], [-6.151, 10.642, 7.784], [1.559, 2.644, 7.815], [0.016, 5.326, 7.882], [3.077, 5.286, 7.861], [1.547, 7.958, 7.938], [-4.62, 8.026, 7.902], [-1.576, 8.046, 7.99], [-1.642, 12.998, 9.639], [1.963, 2.596, 9.652], [0.404, 5.418, 9.727], [2.774, 5.001, 9.724], [1.56, 7.549, 9.798], [-4.555, 8.532, 9.761], [-1.939, 8.458, 9.858], [-3.086, 10.808, 9.862], [0.186, 1.677, 11.017], [-1.08, 4.26, 11.171], [-3.188, 6.854, 11.207], [-0.401, 7.264, 11.422], [-1.168, 10.228, 11.793], [-3.64, 11.7, 12.49], [-5.817, 10.15, 12.575], [3.061, 3.976, 13.234], [1.781, 6.822, 13.28], [0.643, 2.965, 13.23], [-0.344, 5.259, 13.769], [-2.363, 7.143, 13.88], [-0.129, 8.579, 13.955], [-4.781, 8.595, 14.368], [-2.494, 9.953, 14.383], [3.401, 1.92, 15.022], [0.949, 0.821, 14.949], [-1.162, 3.094, 15.462], [1.516, 3.745, 15.676], [0.857, 6.736, 15.972], [-1.494, 5.567, 16.305], [-3.784, 6.944, 16.624], [-1.468, 8.281, 16.558], [-3.74, 9.634, 16.82], [-1.525, 11.238, 16.989], [3.9, 3.496, 17.288], [1.967, 1.435, 17.549], [-0.108, 3.689, 18.104], [1.982, 5.311, 17.979], [-2.766, 5.27, 18.746], [-0.372, 6.481, 18.758], [-0.44, 9.16, 19.235], [-2.882, 8.048, 19.291], [-5.007, 9.929, 19.342]]}, "structure_relaxed_in_r2scan": {"lattice_angstrom": [[4.615, 2.664, 0.0], [-6.153, 10.658, 0.0], [-3.553, 3.711, 34.702]], "species": ["Au", "Zn", "Au", "Au", "Zn", "Zn", "Au", "Au", "Au", "Au", "Au", "Au", "Au", "Si", "Si", "Si", "Si", "Si", "Si", "Si", "Si", "C", "C", "C", "C", "C", "C", "C", "C", "Si", "Si", "Si", "Si", "Si", "Si", "Si", "Si", "C", "C", "C", "C", "C", "C", "C", "C", "Si", "Si", "Si", "Si", "Si", "Si", "Si", "Si", "C", "C", "C", "C", "C", "C", "C", "C", "Si", "Si", "Si", "Si", "Si", "Si", "Si", "Si", "C", "C", "C", "C", "C", "C", "C", "C", "Si", "Si", "Si", "Si", "Si", "Si", "Si", "Si", "C", "C", "C", "C", "C", "C", "C", "C", "Si", "Si", "Si", "Si", "Si", "Si", "Si", "Si", "C", "C", "C", "C", "C", "C", "C", "C", "Si", "Si", "Si", "Si", "Si", "Si", "Si", "Si", "C", "C", "C", "C", "C", "C", "C", "C", "Si", "Si", "Si", "Si", "Si", "Si", "Si", "Si", "C", "C", "C", "C", "C", "C", "C", "C", "Si", "Si", "Si", "Si", "Si", "Si", "Si", "Au", "Au", "Au", "Au", "Au", "Au", "Au", "Zn", "Au", "Au", "Zn", "Au", "Au", "Zn", "Au", "Au", "Zn", "Au", "Au", "Au", "Au", "Zn", "Au", "Au", "Zn", "Au", "Au", "Au", "Au", "Zn", "Au", "Au", "Zn", "Au", "Au"], "cartesian_positions_angstrom": [[1.174, 7.06, -15.148], [-2.349, 8.598, -14.974], [-0.158, 10.165, -15.107], [-4.274, 10.37, -14.289], [2.092, 2.311, -13.56], [-3.151, 6.181, -13.166], [-0.298, 1.789, -12.911], [1.436, 4.69, -12.832], [-1.419, 4.36, -12.866], [-0.367, 6.989, -12.781], [-1.849, 12.37, -12.581], [-1.433, 9.63, -12.714], [-3.832, 8.473, -12.432], [1.541, 4.448, -10.453], [0.002, 1.784, -10.489], [-3.01, 12.428, -10.428], [-1.544, 4.453, -10.45], [-0.019, 7.115, -10.417], [-3.125, 7.153, -10.37], [-4.601, 9.706, -10.37], [-1.55, 9.749, -10.316], [-4.592, 11.536, -9.878], [3.086, 3.553, -9.816], [0.002, 3.554, -9.811], [1.535, 6.226, -9.8], [-1.567, 6.231, -9.789], [-0.004, 8.871, -9.727], [-1.529, 11.523, -9.693], [-3.066, 8.89, -9.638], [3.083, 3.555, -7.915], [1.55, 0.89, -7.923], [0.002, 3.553, -7.916], [1.537, 6.22, -7.904], [-1.55, 6.22, -7.887], [0.002, 8.875, -7.848], [-1.535, 11.541, -7.83], [-3.073, 8.883, -7.794], [1.544, 2.664, -7.284], [3.078, 5.329, -7.274], [-0.003, 5.328, -7.271], [0.011, 0.011, -7.266], [-3.074, 5.323, -7.241], [-3.084, 10.67, -7.221], [-1.532, 7.984, -7.215], [-0.001, 10.65, -7.205], [-4.616, 7.989, -5.33], [-3.083, 10.668, -5.339], [-3.072, 5.323, -5.352], [-1.534, 7.986, -5.336], [-1.536, 2.665, -5.372], [0.001, 5.327, -5.368], [0.003, 0.011, -5.364], [1.54, 2.665, -5.375], [-1.538, 11.555, -4.715], [1.535, 0.895, -4.717], [0.004, 8.876, -4.708], [-3.075, 8.884, -4.71], [1.54, 6.211, -4.724], [-1.536, 6.21, -4.714], [3.076, 3.554, -4.729], [0.003, 3.552, -4.73], [-1.538, 11.546, -2.831], [1.538, 0.888, -2.831], [0.0, 8.882, -2.831], [-3.077, 8.882, -2.831], [1.538, 6.217, -2.831], [-1.538, 6.217, -2.831], [3.077, 3.553, -2.831], [0.0, 3.553, -2.831], [-3.077, 12.434, -2.204], [0.0, 1.776, -2.204], [-1.538, 9.77, -2.204], [-4.615, 9.77, -2.204], [0.0, 7.105, -2.204], [-3.077, 7.105, -2.204], [1.538, 4.441, -2.204], [-1.538, 4.441, -2.204], [-3.077, 12.434, -0.317], [0.0, 1.776, -0.317], [-1.538, 9.77, -0.317], [-4.615, 9.77, -0.317], [0.0, 7.105, -0.317], [-3.077, 7.105, -0.317], [1.538, 4.441, -0.317], [-1.538, 4.441, -0.317], [-4.615, 7.993, 0.307], [-3.077, 10.658, 0.307], [-3.077, 5.329, 0.307], [-1.538, 7.993, 0.307], [-1.538, 2.664, 0.307], [0.0, 5.329, 0.307], [0.0, 0.0, 0.307], [1.538, 2.664, 0.307], [-4.615, 7.993, 2.2], [-3.077, 10.658, 2.2], [-3.077, 5.329, 2.2], [-1.538, 7.993, 2.2], [-1.538, 2.664, 2.2], [0.0, 5.329, 2.2], [0.0, 0.0, 2.2], [1.538, 2.664, 2.2], [-3.077, 12.434, 2.831], [0.0, 1.776, 2.831], [-1.538, 9.77, 2.831], [-4.615, 9.77, 2.831], [0.0, 7.105, 2.831], [-3.077, 7.105, 2.831], [1.538, 4.441, 2.831], [-1.538, 4.441, 2.831], [-3.081, 12.428, 4.703], [-0.004, 1.782, 4.708], [-1.534, 9.76, 4.722], [-4.613, 9.77, 4.704], [-0.011, 7.11, 4.745], [-3.083, 7.096, 4.74], [1.529, 4.438, 4.715], [-1.536, 4.452, 4.737], [-1.532, 11.54, 5.304], [1.526, 0.889, 5.314], [-0.004, 8.878, 5.412], [-3.077, 8.871, 5.334], [1.539, 6.218, 5.336], [-1.547, 6.228, 5.412], [3.073, 3.55, 5.311], [-0.007, 3.553, 5.367], [3.076, 3.532, 7.177], [-1.544, 11.538, 7.174], [1.545, 6.199, 7.21], [-3.091, 8.9, 7.217], [-4.629, 11.538, 7.197], [-0.007, 3.537, 7.275], [-1.546, 6.236, 7.348], [-0.008, 8.898, 7.347], [-3.089, 10.675, 7.715], [-6.164, 10.639, 7.788], [1.544, 2.646, 7.819], [0.011, 5.33, 7.879], [3.07, 5.286, 7.858], [1.542, 7.952, 7.934], [-4.621, 8.034, 7.898], [-1.577, 8.045, 7.989], [-1.68, 12.986, 9.645], [1.935, 2.616, 9.663], [0.407, 5.421, 9.724], [2.774, 5.02, 9.725], [1.556, 7.532, 9.79], [-4.584, 8.533, 9.76], [-1.904, 8.446, 9.862], [-3.08, 10.78, 9.854], [0.179, 1.648, 11.023], [-1.069, 4.261, 11.176], [-3.209, 6.869, 11.153], [-0.38, 7.243, 11.454], [-1.2, 10.196, 11.799], [-3.618, 11.737, 12.485], [-5.796, 10.15, 12.561], [3.06, 4.002, 13.237], [1.796, 6.884, 13.294], [0.651, 2.988, 13.214], [-0.318, 5.301, 13.81], [-2.394, 7.127, 13.83], [-0.16, 8.561, 13.972], [-4.787, 8.564, 14.334], [-2.514, 9.937, 14.349], [3.409, 1.916, 15.024], [0.962, 0.821, 14.9], [-1.157, 3.114, 15.424], [1.532, 3.762, 15.655], [0.858, 6.747, 15.99], [-1.496, 5.567, 16.354], [-3.8, 6.942, 16.614], [-1.474, 8.266, 16.492], [-3.73, 9.642, 16.768], [-1.498, 11.248, 16.952], [3.928, 3.529, 17.21], [2.015, 1.432, 17.521], [-0.04, 3.705, 18.044], [2.022, 5.364, 17.992], [-2.774, 5.296, 18.781], [-0.365, 6.472, 18.756], [-0.441, 9.082, 19.41], [-2.902, 8.05, 19.183], [-5.008, 9.937, 19.296]]}}], "notes_on_the_results": {"notes": ["the search could add or remove atoms at the chemical potentials given, as if from a reservoir, and the interface energy includes what that gained; had the two crystals been their only source, with pure elements left over, the same cells would give 1.97 J/m², or less if those elements reacted in turn"]}, "run_times": ["structure search with the learned potential PET-MAD, 3 runs (137 to 218 atoms): 674 to 860 s each on 16 vCPUs (AMD EPYC, Intel Xeon).", "r²SCAN relaxation in our DFT code, 3 runs (137 to 218 atoms): 151 to 506 s each on 16 vCPUs (AMD EPYC, Intel Xeon).", "r²SCAN single point in our DFT code (218 atoms): 1,976 s on 16 vCPUs (AMD EPYC).", "r²SCAN single point in our DFT code, 2 runs (137 to 183 atoms): 167 to 182 s each on 16 vCPUs (AMD EPYC)."]}